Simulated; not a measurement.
{"material": "Nb(110) on TiSi(110) (FeB structure)", "family": "metal films on ceramics with which they would react", "design": {"metal": "Nb(110)", "substrate": "TiSi(110)"}, "interface": "Nb(110) on TiSi(110) (FeB structure)", "metal_structure": "bcc", "model": "A clean film on a clean face, at 0 K. It is strained to a common cell with at least six of its atoms to a layer, and never to a smaller one or a multiple of that, even where the two lattices match, so it usually meets the face at many different sites. The work of adhesion is the work to part them, or twice the metal's surface energy if that is less. The contact angle follows from it by the Young–Dupré equation.", "method": "r²SCAN+rVV10 with PAW at 450 eV, in the DFT code. The learned potential PET-MAD searched for the face's reconstruction and the film's placing, and DFT relaxed the lowest that it found, with the ceramic's lower half held and the film's outer layers rigid. There is no dipole correction. Each material's crystal and surface energy, and an insulator's band edges, were calculated once beforehand, and aren't among this design's timed runs.", "check_against_measurements": {"summary": "This method failed its check. On 45 pairs that would react, changes in the work of adhesion were 1.3 J/m² from those of liquid drops, mostly read at second hand, where 0.45 was allowed and predicting none gives 0.94. Under half of the large changes had the right sign. The drops' works were divided by 0.78, for temperature. A real drop lies on the products of its reaction, while this film lies on the unreacted crystal. The angle was not scored, and the height and any barrier are unchecked.", "properties": {}}, "known_limit": "The work to part is the strained film's, while the metal's surface energy is the unstrained one. The contact angle, the cap on the work of adhesion and any interface energy therefore mix the two, and may be biased where the strain changes the film's area by over 5%, as it does in this cell. The size of that bias wasn't calculated.", "work_of_adhesion_J_per_m2": 3.53, "work_to_part_J_per_m2": 3.53, "work_to_part_before_sides_relax_J_per_m2": 4.69, "work_to_part_by_PET_MAD_J_per_m2": 3.22, "given_back_as_sides_relax_J_per_m2": {"film": 0.85, "ceramic": 0.31}, "contact_angle_degrees": 65, "metal_surface_energy_J_per_m2": 2.48, "ceramic_surface_energy_mean_of_both_faces_J_per_m2": 2.13, "first_layer_above_highest_ceramic_atom_angstrom": 1.51, "first_layer_to_nearest_ceramic_atom": {"Nb–Ti": {"least_angstrom": 2.45, "mean_angstrom": 2.92, "film_atoms": 9, "film_atoms_near_the_least": 2, "near_means_within_angstrom": 0.35}, "Nb–Si": {"least_angstrom": 2.48, "mean_angstrom": 2.66, "film_atoms": 9, "film_atoms_near_the_least": 9, "near_means_within_angstrom": 0.35}}, "in_the_top_angstrom_of_a_cell_of_the_bare_face": "2 Ti and 2 Si", "area_angstrom2": 74.1, "film_principal_strains": [0.0636, 0.0078], "angle_as_laid_between_film_shortest_in_plane_bond_and_face_shortest_repeat_degrees": 16.6, "k_mesh": [3, 3, 1], "crystals": ["TiSi is indexed in Pnma, with a = 6.490 Å, b = 3.627 Å, c = 4.982 Å, as DFT relaxed it. It started from the Materials Project's entry mp-7092, which PET-MAD relaxed first."], "structure_relaxed_by_PET_MAD": {"cell_angstrom": [[-7.435, 4.982, 0.0], [-7.435, -4.982, 0.0], [0.0, 0.0, 28.157]], "elements": ["Ti", "Ti", "Si", "Si", "Si", "Si", "Ti", "Ti", "Ti", "Ti", "Si", "Si", "Si", "Si", "Ti", "Ti", "Ti", "Ti", "Si", "Si", "Si", "Si", "Ti", "Ti", "Ti", "Ti", "Si", "Si", "Si", "Si", "Ti", "Ti", "Ti", "Ti", "Si", "Si", "Si", "Si", "Ti", "Ti", "Ti", "Ti", "Si", "Si", "Si", "Si", "Ti", "Ti", "Nb", "Nb", "Nb", "Nb", "Nb", "Nb", "Nb", "Nb", "Nb", "Nb", "Nb", "Nb", "Nb", "Nb", "Nb", "Nb", "Nb", "Nb", "Nb", "Nb", "Nb", "Nb", "Nb", "Nb", "Nb", "Nb", "Nb", "Nb", "Nb", "Nb", "Nb", "Nb", "Nb", "Nb", "Nb", "Nb"], "positions_angstrom": [[-4.183, 0.537, 5.5], [-11.619, 0.537, 5.5], [-10.778, -1.948, 5.557], [-3.343, -1.948, 5.557], [-6.635, 0.743, 5.789], [-6.635, -4.239, 5.789], [-5.826, 3.125, 6.436], [-5.826, -1.857, 6.436], [-8.749, -3.104, 6.877], [-8.749, 1.878, 6.877], [-8.023, -0.672, 7.066], [-8.023, 4.31, 7.066], [-3.753, 1.825, 7.554], [-11.188, 1.825, 7.554], [-10.446, -0.61, 7.901], [-3.01, -0.61, 7.901], [-5.887, 0.645, 8.375], [-13.323, 0.645, 8.375], [-5.128, 3.234, 8.849], [-5.128, -1.748, 8.849], [-8.335, -4.26, 9.093], [-8.335, 0.722, 9.093], [-7.588, -1.851, 9.51], [-7.588, 3.131, 9.51], [-3.003, 1.845, 10.059], [-10.432, 1.898, 10.012], [-9.725, -0.665, 10.365], [-2.252, -0.697, 10.484], [-5.483, 1.749, 10.665], [-5.422, -3.241, 10.68], [-12.128, -0.654, 11.191], [-4.715, -0.635, 11.146], [-7.553, -4.372, 11.478], [-7.611, 0.655, 11.583], [-6.859, 3.15, 11.988], [-6.862, -1.849, 11.873], [-2.503, 0.687, 12.474], [-10.052, 0.778, 12.306], [-9.303, -1.799, 12.534], [-9.261, 3.17, 12.938], [-4.676, 1.858, 13.057], [-4.825, -3.135, 13.246], [-11.256, -0.739, 13.768], [-4.133, -0.634, 13.689], [-6.971, 1.948, 14.196], [-7.653, -3.234, 13.8], [-13.779, -0.461, 14.004], [-6.8, -0.698, 13.97], [-16.647, 5.867, 14.817], [-12.983, 4.998, 15.911], [-12.295, 7.634, 15.829], [-10.877, 2.975, 15.76], [-9.854, 5.673, 15.358], [-16.705, 3.324, 15.533], [-7.817, 3.798, 15.976], [-14.029, 1.988, 16.024], [-19.24, 5.319, 16.035], [-17.383, 5.803, 17.985], [-15.004, 4.167, 17.974], [-14.198, 6.886, 18.018], [-12.474, 2.552, 18.151], [-11.602, 5.336, 18.024], [-10.786, 8.05, 18.078], [-9.258, 3.604, 18.062], [-8.404, 6.347, 18.027], [-5.973, 4.66, 18.144], [-15.82, 6.377, 20.327], [-13.342, 4.716, 20.327], [-12.515, 7.484, 20.327], [-10.863, 3.056, 20.327], [-10.037, 5.824, 20.327], [-16.646, 3.609, 20.327], [-7.558, 4.163, 20.327], [-14.168, 1.949, 20.327], [-19.124, 5.27, 20.327], [-17.472, 5.824, 22.657], [-14.994, 4.163, 22.657], [-14.168, 6.93, 22.657], [-12.515, 2.502, 22.657], [-11.689, 5.27, 22.657], [-10.863, 8.038, 22.657], [-9.211, 3.609, 22.657], [-8.385, 6.377, 22.657], [-5.906, 4.716, 22.657]]}, "structure_relaxed_by_DFT": {"cell_angstrom": [[-7.435, 4.982, 0.0], [-7.435, -4.982, 0.0], [0.0, 0.0, 28.157]], "elements": ["Ti", "Ti", "Si", "Si", "Si", "Si", "Ti", "Ti", "Ti", "Ti", "Si", "Si", "Si", "Si", "Ti", "Ti", "Ti", "Ti", "Si", "Si", "Si", "Si", "Ti", "Ti", "Ti", "Ti", "Si", "Si", "Si", "Si", "Ti", "Ti", "Ti", "Ti", "Si", "Si", "Si", "Si", "Ti", "Ti", "Ti", "Ti", "Si", "Si", "Si", "Si", "Ti", "Ti", "Nb", "Nb", "Nb", "Nb", "Nb", "Nb", "Nb", "Nb", "Nb", "Nb", "Nb", "Nb", "Nb", "Nb", "Nb", "Nb", "Nb", "Nb", "Nb", "Nb", "Nb", "Nb", "Nb", "Nb", "Nb", "Nb", "Nb", "Nb", "Nb", "Nb", "Nb", "Nb", "Nb", "Nb", "Nb", "Nb"], "positions_angstrom": [[-4.183, 0.537, 5.5], [-11.619, 0.537, 5.5], [-10.778, -1.948, 5.557], [-3.343, -1.948, 5.557], [-6.635, 0.743, 5.789], [-6.635, -4.239, 5.789], [-5.826, 3.125, 6.436], [-5.826, -1.857, 6.436], [-8.749, -3.104, 6.877], [-8.749, 1.878, 6.877], [-8.023, -0.672, 7.066], [-8.023, 4.31, 7.066], [-3.753, 1.825, 7.554], [-11.188, 1.825, 7.554], [-10.446, -0.61, 7.901], [-3.01, -0.61, 7.901], [-5.887, 0.645, 8.375], [-13.323, 0.645, 8.375], [-5.128, 3.234, 8.849], [-5.128, -1.748, 8.849], [-8.335, -4.26, 9.093], [-8.335, 0.722, 9.093], [-7.588, -1.851, 9.51], [-7.588, 3.131, 9.51], [-3.008, 1.852, 10.036], [-10.446, 1.896, 10.004], [-9.724, -0.663, 10.363], [-2.259, -0.701, 10.469], [-5.489, 1.747, 10.663], [-5.45, -3.232, 10.686], [-12.146, -0.653, 11.176], [-4.732, -0.636, 11.139], [-7.582, -4.376, 11.488], [-7.623, 0.658, 11.594], [-6.875, 3.142, 11.979], [-6.888, -1.848, 11.881], [-2.543, 0.701, 12.443], [-10.076, 0.781, 12.29], [-9.335, -1.806, 12.522], [-9.291, 3.184, 12.902], [-4.71, 1.874, 13.073], [-4.85, -3.12, 13.25], [-11.279, -0.728, 13.735], [-4.159, -0.619, 13.685], [-6.995, 1.923, 14.166], [-7.718, -3.261, 13.794], [-13.794, -0.456, 13.978], [-6.845, -0.743, 14.0], [-16.678, 5.878, 14.813], [-12.994, 5.077, 15.902], [-12.304, 7.668, 15.786], [-10.915, 2.98, 15.748], [-9.915, 5.675, 15.384], [-16.729, 3.327, 15.517], [-7.8, 3.827, 15.955], [-14.085, 1.974, 16.018], [-19.273, 5.327, 15.995], [-17.431, 5.768, 17.944], [-15.028, 4.168, 17.898], [-14.212, 6.883, 17.958], [-12.491, 2.53, 18.094], [-11.58, 5.314, 17.98], [-10.787, 8.029, 18.025], [-9.278, 3.572, 17.997], [-8.423, 6.331, 17.969], [-5.992, 4.642, 18.087], [-15.832, 6.355, 20.231], [-13.354, 4.695, 20.231], [-12.528, 7.462, 20.231], [-10.876, 3.034, 20.231], [-10.049, 5.802, 20.231], [-16.658, 3.588, 20.231], [-7.571, 4.141, 20.231], [-14.18, 1.927, 20.231], [-19.137, 5.248, 20.231], [-17.485, 5.802, 22.561], [-15.006, 4.141, 22.561], [-14.18, 6.909, 22.561], [-12.528, 2.481, 22.561], [-11.702, 5.248, 22.561], [-10.876, 8.016, 22.561], [-9.223, 3.588, 22.561], [-8.397, 6.355, 22.561], [-5.919, 4.695, 22.561]]}, "notes_on_the_results": {"warnings": ["By PET-MAD's energies of known phases, these two would react, by 0.19 eV an atom. This is their contact before any new phase has grown."]}, "run_times": ["search of a film's placings with PET-MAD (84 atoms): 93 s on 16 vCPUs (AMD EPYC).", "r²SCAN+rVV10 relaxation of a slab, 5 runs (36 to 84 atoms): 36 to 794 s each on 16 vCPUs (AMD EPYC, Intel Xeon)."]}